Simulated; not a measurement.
{"formula": "Pu5Ga3", "space_group": "I4/mcm", "property": "relaxed structure and formation energy", "method": {"name": "r²SCAN", "program": "dft", "known_error": "On compounds of Pa to Cm in our tests, with or without rVV10, it missed over 50 measured formation enthalpies by 0.07 to 0.08 eV per atom and 147 volumes by 2.2% on average."}, "notes": ["A learned potential took the relaxation's first steps, and DFT finished it. No distortion of lower symmetry was looked for, except any that an order of spins or orbitals brings, so the crystal may be unstable against one.", "The values with spin–orbit coupling rest on a further run, with no atom moved and the spins started along c. All the others leave it out. With Pa to Cm we haven't tested the coupling's effect on the formation energy against measurement, and it can differ much between functionals and between programs.", "The hull is built from a list of measured and predicted phases of these elements, in the same method. Most of those were relaxed by a learned potential and then loosely by DFT, which in a few left the potential's cell as it was.", "In our tests the cohesive energies of Th to Cm missed by up to 1 eV per atom.", "The density takes Pu's mass number as 244.", "The states at the Fermi level are averaged over about 0.1 eV.", "A label such as Pu1 counts that element's sites, in the structure's order.", "A partly filled 5f shell has several states in r²SCAN, and a calculation can end in one that is up to 0.1 eV per atom above the lowest, with another gap and another ranking of the magnetic orders. In our tests, r²SCAN's volumes for metals with moments on plutonium ran from 6% too small to 10% too large.", "The moments on plutonium are the spins alone, without the orbital moment, which opposes the spin and is usually as large or larger. The real moments on plutonium, and their order, may be quite different, and in many such metals they vanish. With five 5f electrons plutonium's real moment is about 1 μB at most, and with six it is zero, so a larger spin here doesn't mean a larger real moment.", "Plutonium has no stable isotope, so this crystal is radioactive.", "DFT can miss strong correlation in the 5f bands of plutonium, so the real states at the Fermi level may be quite different.", "r²SCAN can give a metal moments that are too large, or that the real one lacks, and can choose the wrong order."], "values": {"formation_energy_eV_per_atom": -0.379, "energy_above_hull_meV_per_atom": 77, "cohesive_energy_eV_per_atom": 3.47, "band_gap_eV": 0.0, "states_at_fermi_level_per_eV_per_atom": 1.11, "unenhanced_sommerfeld_coefficient_mJ_per_K2_per_mol_of_atoms": 2.62, "density_g_per_cm3": 12.43, "volume_Å3_per_atom": 23.87, "magnetic_order": "ferromagnetic", "kind_of_order_is_decided_in_this_method": true, "net_moment_μB_per_formula_unit": 27.95, "formation_energy_with_spin_orbit_eV_per_atom": -0.368, "band_gap_with_spin_orbit_eV": 0.0, "states_at_fermi_level_with_spin_orbit_per_eV_per_atom": 1.25, "dimensions_of_bonding": 3, "is_polar": false, "nearest_neighbours_Å": {"Ga–Ga": 2.71, "Pu–Pu": 2.71, "Pu–Ga": 3.05}, "neighbours": {"Pu1": "10 Pu (2 at 2.71 and 8 at 3.64 Å, the nearest two 180° apart) and 4 Ga at 3.05 Å", "Pu2": "6 Ga (3 at 3.15, 1 at 3.16 and 2 at 3.17 Å) and 7 Pu at 3.26 to 3.67 Å", "Ga1": "2 Ga at 2.71 Å (180° apart) and 8 Pu at 3.15 Å", "Ga2": "10 Pu at 3.05 to 3.17 Å"}, "lowest_mixture_of_other_formulas": [{"formula": "Pu3Ga", "space_group": "Pm-3m", "share_of_atoms": 0.5, "formation_energy_eV_per_atom": -0.416, "structure_is_from": "the Materials Project"}, {"formula": "PuGa", "space_group": "I4/mmm", "share_of_atoms": 0.5, "formation_energy_eV_per_atom": -0.497, "structure_is_from": "the Materials Project"}], "energy_above_that_mixture_meV_per_atom": 77}, "structure": {"cell": {"a": 11.866, "c": 5.426}, "sites": [["Pu", "4b", 0, 0.5, 0.25], ["Pu", "16k", 0.0794, 0.2265, 0], ["Ga", "4a", 0, 0, 0.25], ["Ga", "8h", 0.1629, 0.6629, 0]], "relaxed_in": "r²SCAN", "before_relaxation": {"source": "a calculated one from the Open Quantum Materials Database", "space_group": "I4/mcm", "cell": {"a": 11.713, "c": 5.418}, "sites": [["Pu", "4b", 0, 0.5, 0.25], ["Pu", "16k", 0.0826, 0.2243, 0], ["Ga", "4a", 0, 0, 0.25], ["Ga", "8h", 0.1625, 0.6625, 0]]}}, "notes_on_the_results": {"notes": ["The search of magnetic orders also led to another form, with space group I4/mcm and 24.33 Å³ per atom, which is 4 meV per atom lower. That form is ferromagnetic, with moments of up to 5.10 μB within atomic spheres.", "The formation energy is relative to distorted δ-Pu (not its usual form, antiferromagnetic in r²SCAN, unlike the real metal) and α-Ga.", "Another structure of this formula, one built by analogy with a form of Sm₅Ga₃, in space group I4/mcm too but with its atoms arranged differently, lies 9 meV per atom above the crystal."]}, "run_times": {"relaxation_and_ground_state": ["r²SCAN single point, 2 runs (16 atoms, 24 k-points, spin-polarised): 3.5 to 8.7 min each on 4 vCPUs (AMD EPYC).", "r²SCAN single point, 15 runs (spin-polarised): from 55 s (16 atoms, 160 k-points, light settings) to 73 min (32 atoms, 120 k-points) on 16 vCPUs (AMD EPYC), summing to 2.1 h.", "r²SCAN single point, 3 runs (32 atoms, spin-polarised, light settings): from 2.8 min (80 k-points) to 55 min (96 k-points) on 32 vCPUs, summing to 1.7 h.", "r²SCAN relaxation, 5 runs (spin-polarised): from 5.1 min (16 atoms, 160 k-points, 5 steps) to 1.8 h (32 atoms, 120 k-points, 7 steps) on 16 vCPUs (AMD EPYC), summing to 2.9 h.", "r²SCAN relaxation (32 atoms, 60 k-points, spin-polarised, 12 steps): 4.5 h on 32 vCPUs (AMD EPYC).", "r²SCAN single point, with its SCF unconverged, 3 runs (32 atoms, spin-polarised): from 17 min (96 k-points, light settings) to 43 min (120 k-points) on 16 vCPUs (AMD EPYC), summing to 78 min.", "r²SCAN relaxation, with its SCF unconverged, 3 runs (spin-polarised): from 5.0 min (16 atoms, 160 k-points) to 18 min (32 atoms, 120 k-points) on 16 vCPUs (AMD EPYC), summing to 31 min.", "r²SCAN single point, out of memory (32 atoms, 120 k-points, spin-polarised): 1 s on 32 vCPUs (AMD EPYC).", "r²SCAN relaxation, out of memory (32 atoms, 120 k-points, spin-polarised): 8 s on 32 vCPUs (AMD EPYC).", "r²SCAN single point with band energies (16 atoms, 320 k-points, bands at 82 k-points, spin-polarised): 3.9 min on 16 vCPUs (Intel Xeon).", "r²SCAN single point with density of states (16 atoms, 81 k-points, 648-point k-mesh for the density of states, spin-polarised): 87 s on 16 vCPUs (AMD EPYC).", "r²SCAN+SOC single point with density of states (16 atoms, 81 k-points, 648-point k-mesh for the density of states): 26 min on 16 vCPUs (AMD EPYC).", "Together these used 319 vCPU-hours."]}}